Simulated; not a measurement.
{"formula": "Ag2HgSnS4", "space_group": "I-42m", "property": "dielectric response", "method": {"name": "r²SCAN perturbation theory for the field, and r²SCAN+rVV10 finite displacements for the vibrations, at 0 K", "program": "dft", "known_error": "In our tests against measurements, in r²SCAN, electronic permittivities were typically 5% off (81 crystals)."}, "notes": ["The remaining notes are on the crystal's structure and ground state.", "The ground state's two gaps alone don't show whether spin–orbit coupling has inverted the bands.", "r²SCAN+rVV10 puts Cu's and Ag's filled d levels too high, so such a compound's gap is typically 0.6 to 1.1 eV too narrow, and can close."], "caution": "Some of these results are doubtful; see the notes after them.", "values": {"static_permittivity": null, "electronic_permittivity": null, "ionic_permittivity": null, "refractive_index": null, "principal_refractive_indices": null, "birefringence": null, "reflectance_below_the_gap": null, "electronic_polarisability_Å3_per_formula_unit": null, "static_permittivity_tensor": null, "electronic_permittivity_tensor": null, "born_charges_e": null, "infrared_active_frequencies_cm-1": null, "permittivity_that_each_adds": null, "other_optical_frequencies_cm-1": null, "highest_polar_longitudinal_frequency_cm-1": null}, "structure": {"cell": {"a": 5.721, "c": 11.885}, "sites": [["Ag", "4d", 0, 0.5, 0.25], ["Hg", "2a", 0, 0, 0], ["Sn", "2b", 0, 0, 0.5], ["S", "8i", 0.2385, 0.2385, 0.3772]], "relaxed_in": "r²SCAN+rVV10", "starting_structure": "a calculated one from the Alexandria database"}, "ground_state": {"method": "r²SCAN+rVV10", "program": "dft", "energy_above_hull_meV_per_atom": 21, "magnetic_order": "none"}, "notes_on_the_results": {"notes": ["The numbers that follow are only as calculated, and are too unsure to count as results. In r²SCAN+rVV10 the least direct gap is only 0.27 eV, which is too small for us to rely on the response to a field.", "Electronic permittivity ε∞, with the ions held: 8.92 in the plane of a and b and 8.50 along c, with a mean of 8.78. Well below the gap and above the vibrations, the mean gives a refractive index of 2.963, and the birefringence is 0.071, with the lower index for a field along c.", "Born charges in e, as means over directions: Ag +1.21, Hg +2.73 (principal values +2.06, +3.06 and +3.06), Sn +3.15 (principal values +2.60, +3.42 and +3.42), S −2.08 (principal values −3.16, −1.75 and −1.32).", "Static permittivity, with the ions free and the cell held: 17.0 in the plane of a and b and 11.3 along c, with a mean of 15.1. Of the 6.29 that the ions add to the mean permittivity, 1.93 comes from the vibration at 18 cm⁻¹ (kinetic energy 47% Ag and 43% Hg), 1.50 from that at 197 cm⁻¹ (78% S and 12% Ag) and 0.78 from that at 108 cm⁻¹ (33% Ag, 32% Sn, 22% Hg and 12% S). The polar vibrations' mean frequency, weighted by what each adds and taken over inverse squares, is 31 cm⁻¹.", "Optical vibrations at Γ, without the longitudinal shift, in cm⁻¹: 18* (×2), 38, 40*, 56* (×2), 108* (×2), 121*, 197* (×2), 232*, 234, 238* (×2), 263, 264, 324* (×2), 324, 341*. Those marked * are infrared-active. The lowest optical vibration's kinetic energy is 47% Ag and 43% Hg, and the highest one's 79% S and 21% Sn. With the field that a long polar wave brings, the highest frequency in any direction is 351 cm⁻¹.", "The lowest frequency is too near zero to tell whether the crystal would distort, since for such a vibration a real one under 20 cm⁻¹ can't be told from an imaginary one.", "Spin–orbit coupling may invert the bands, and these values, which leave it out, could then be far off."]}, "run_times": {"this_property": ["r²SCAN+rVV10 finite-difference Γ-point phonons with their ground state, 2 runs (8 atoms): 2.5 min (200 k-points) and 7.0 min (864 k-points) on 16 vCPUs (Intel Xeon).", "r²SCAN DFPT permittivity and Born charges with their ground state, 2 runs (8 atoms): 33 min (200 k-points, 4,992-point k-mesh for the field's response in a reduced basis) and 2.6 h (864 k-points, 10,672-point k-mesh for the field's response in a reduced basis) on 32 vCPUs (Intel Xeon).", "Together these used 103 vCPU-hours."]}}